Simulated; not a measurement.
{"formula": "In7Bi", "space_group": "Fm-3m", "property": "orbital make-up of the electronic states", "method": {"name": "r²SCAN, with Löwdin's projections of the states", "program": "our DFT code", "known_error": "In our tests on 61 crystals, our DFT code and VASP agreed within 0.05 eV on a centre and 1 point on a share nine times in ten, but another choice of orbitals often changes a share by 10 to 60% of itself, and typically moves a centre by 0.1 eV, or by 0.3 for an early metal's d and 0.7 for a metal's p."}, "notes": ["Our DFT code projects the states on free atoms' orbitals, made orthogonal by Löwdin's method, and our own script averages over energy, so counts and shares are approximate.", "A shell's centre is the mean energy of the middle 80% of its filled states, over all its element's atoms, and its marks are the means around their 10% and 90% points. Its count includes its share of the bonds, so a formally empty shell has one too.", "Energies are from the Fermi level, and states are counted down to −17 eV. A shell may have gaps between its marks, so its centre is a mean and needn't be a level. Weight in a distant band can pull a mark far out, and the centre too.", "Densities of states are of both spins, and are converged to about 5%, except beside narrow peaks and in dips. Those at the Fermi level are averaged over about 0.1 eV, so beside a steep edge they take in its tail.", "The rest of the states lies in shells that aren't named, such as most elements' outer s, or in no orbital, as between the atoms.", "These states are calculated without spin–orbit coupling, which would split Bi 6p and In 5p."], "values": {"filled_shells": {"In 5s": {"electrons_per_atom": 1.4, "centre_eV": -4.43, "lower_mark_eV": -7.9, "upper_mark_eV": -1.0}, "In 5p": {"electrons_per_atom": 1.6, "centre_eV": -3.63, "lower_mark_eV": null, "upper_mark_eV": -0.6}, "Bi 6s": {"electrons_per_atom": 1.8, "centre_eV": -10.67, "lower_mark_eV": -11.7, "upper_mark_eV": -4.2}, "Bi 6p": {"electrons_per_atom": 3.0, "centre_eV": -2.89, "lower_mark_eV": -6.8, "upper_mark_eV": -0.6}}, "states_at_the_fermi_level_per_eV_per_atom": 0.43, "mean_states_per_eV_per_atom_in_ranges_from_the_fermi_level": {"−1.5 to 0 eV": 0.45, "−0.3 to 0 eV": null, "0 to 0.3 eV": 0.47, "0 to 1.5 eV": 0.47}, "shares_at_the_fermi_level_percent": {"In 5p": 54, "In 5s": 28, "Bi 6p": 14, "Bi 6s": 1, "the rest": 3}, "states_at_the_fermi_level_per_eV_per_atom_of_its_element": {"In 5s": 0.14, "In 5p": 0.27, "Bi 6s": 0.036, "Bi 6p": 0.49}}, "structure": {"cell": {"a": 9.569}, "sites": [["In", "4a", 0, 0, 0], ["In", "24d", 0, 0.25, 0.25], ["Bi", "4b", 0.5, 0.5, 0.5]], "relaxed_in": "r²SCAN", "starting_structure": "a calculated one, made by putting other elements into a structure from the Materials Project or the Crystallography Open Database and relaxing it with the learned potential PET-OMat"}, "ground_state": {"method": "r²SCAN", "program": "our DFT code", "energy_above_hull_meV_per_atom": 67, "magnetic_order": "none"}, "notes_on_the_results": {"notes": ["Part of In 5p lies far down, among the s bands, which pull its lower mark down to −8.5 eV, so that isn't given as a value.", "No value is given for the mean density of states from −0.3 to 0 eV, since the k-mesh may be too coarse for it.", "Within 1.5 eV of the Fermi level the density of states, per eV and atom and averaged over about 0.1 eV, is highest (0.60) at the lower end of that range. Within 1.5 eV of the Fermi level it is lowest (0.37) at +1.35 eV."]}, "run_times": {"this_property": ["Our DFT code, r²SCAN single point with density of states (8 atoms, 7×7×7 k-mesh, 12×12×12 k-mesh for the density of states): 26 s on 4 vCPUs (AMD EPYC)."]}}